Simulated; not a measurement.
{"formula": "PdTeO4", "space_group": "C2/c", "property": "band gap", "method": {"name": "HSE06, without phonons or spin–orbit coupling, but for the values that name the coupling", "program": "dft", "known_error": "We have no test on such crystals, and in our tests on nine compounds of Pd, Pt or Ir without moments, none an oxide, fluoride or chloride, HSE06 missed the measured gap by 0.3 eV on average, either way."}, "notes": ["HSE06's band edges were sought on its k-mesh, at points where the ground state's bands lie at or near their edges, and where its own levels pointed to a narrower gap. So a place that symmetry doesn't fix is usually taken from those bands, and is only rough.", "The change that spin–orbit coupling makes to the gap is from HSE06 made self-consistent with it.", "Coordinates of k are in the reciprocal axes of the conventional cell."], "structure": {"cell": {"a": 8.417, "b": 7.208, "c": 6.479, "beta": 93.08}, "sites": [["Pd", "4c", 0.25, 0.25, 0], ["Te", "4e", 0, 0.5131, 0.25], ["O", "8f", 0.0202, 0.3226, 0.0372], ["O", "8f", 0.2163, 0.4287, 0.7677]], "relaxed_in": "r²SCAN", "starting_structure": "a calculated one from the Alexandria database"}, "values": {"band_gap_eV": 2.42, "gap_type": "indirect, but nearly direct", "valence_top_at": "near k = (0.63, 0, 0.02)", "conduction_bottom_at": "Γ", "least_direct_gap_eV": 2.44, "least_direct_gap_at": "Γ", "band_gap_with_spin_orbit_eV": 2.38, "gap_type_with_spin_orbit": "direct, or nearly so", "least_direct_gap_with_spin_orbit_eV": 2.38}, "ground_state": {"method": "r²SCAN", "program": "dft", "energy_above_hull_meV_per_atom": 165, "band_gap_eV": 1.31, "band_gap_with_spin_orbit_eV": 1.26, "magnetic_order": "none"}, "notes_on_the_results": {"notes": ["The remaining notes are on the crystal's structure and ground state.", "Another structure of this formula, one built by analogy with a form of NiTeO₄, in space group P2_1/c, lies 97 meV per atom below the crystal."]}, "run_times": {"this_property": ["HSE06 single point with band energies, 2 runs (12 atoms): 6 s (3×3×3 k-mesh, bands at 2 k-points) and 13 s (75 k-points, bands at 6 k-points) on 16 vCPUs (AMD EPYC).", "HSE06+SOC single point with band energies (12 atoms, 3×3×3 k-mesh, bands at 2 k-points): 1.9 min on 16 vCPUs (Intel Xeon).", "Together these used 35 vCPU-minutes."]}}